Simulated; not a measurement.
{"formula": "MgMnO4", "space_group": "C222_1", "property": "optical response and colour of a metal", "method": {"name": "r²SCAN+U (U = 1.7 eV on Mn)", "program": "dft", "known_error": "In our tests on 21 metals, its reflectance near 633 nm missed the measured one by 4 percentage points in the median, but by 19 to 28 in copper, TiN and AuAl₂, and in an earlier test by 38 in VN."}, "notes": ["The spectrum is that of independent particles, without local fields or spin–orbit coupling. The free electrons' damping isn't calculated, but taken as 0.1 eV. The transitions between bands are smeared by 0.1 eV, and their lifetimes, which would smooth peaks and dips, are left out.", "A reflectance is a flat surface's at normal incidence, and the colour is that of its mirror reflection in daylight. They and ε are means over polarisations. The film is free-standing and has that mean ε, and the sunlight is AM1.5G. The sphere is far smaller than the wavelength, and a value for a range is a mean over photon energy. The dip is the lowest clear local minimum from 390 to 750 nm, and its place is only rough.", "These are the figures of the magnetic order that is given, and can change much with that order. The plasma energy and colour can be far off if the moments are false.", "The remaining notes are on the crystal's structure and ground state.", "r²SCAN+U can choose the wrong magnetic order, or give one to a crystal that really has none.", "With a U, an order of the d orbitals can distort a crystal far more than it really does."], "caution": "Some of these results are doubtful; see the notes after them.", "structure": {"cell": {"a": 5.45, "b": 8.261, "c": 6.351}, "sites": [["Mg", "4a", 0.0038, 0, 0], ["Mn", "4b", 0, 0.36, 0.25], ["O", "8c", 0.0004, 0.2482, 0.4577], ["O", "8c", 0.2466, 0.0255, 0.7481]], "relaxed_in": "r²SCAN+U (U = 1.7 eV on Mn)", "starting_structure": "a calculated one, made by putting other elements into a structure from the Materials Project or the Crystallography Open Database and relaxing it with the learned potential PET-OMat"}, "values": {"unscreened_plasma_energy_of_free_electrons_eV": null, "polarisation_of_plasmon_and_onset": "none, as they are those of the mean ε", "lowest_plasmon_eV": null, "interband_onset_eV": null, "reflectance_percent": {"450 nm": 17, "550 nm": 20, "633 nm": 21, "650 nm": 20}, "permittivity_at_633_nm": {"ε1": 6.6, "ε2": 1.8}, "dip_in_reflectance": {"wavelength_nm": 520, "reflectance_percent": 15}, "interband_ε2": {"0.5 eV": 21, "0.75 eV": 1.7, "1 eV": 0.19, "1.25 eV": 0.11, "1.5 eV": 0.58, "2 eV": 2.1, "3 eV": 2.1, "5 eV": 5.5}, "colour_CIELAB": {"L*": 51, "a*": 5, "b*": 6, "C*": 8}, "sunlight_absorbed_by_an_opaque_piece_percent": 80, "daylight_through_a_10_nm_film_percent": 71, "width_of_hyperbolic_range_eV": 0.06, "absorption_of_a_small_sphere_in_water_um2_per_um3": {"400 to 700 nm": 7.5, "700 to 1350 nm": 0.93}, "mean_interband_ε2_from_800_to_2500_nm": 2.3}, "ground_state": {"method": "r²SCAN+U", "program": "dft", "energy_above_hull_meV_per_atom": 256, "magnetic_order": "ferromagnetic"}, "notes_on_the_results": {"notes": ["In this method it is a semimetal, whose few free carriers depend on how the Fermi level is smeared. Their plasma energy comes out about 0.4 eV (0.5 along a, 0.4 along b and 0.4 along c), which is too rough to count as a value, and the plasmon gets none either.", "Up to 8 eV, the mean ε₂ of the transitions between bands has local peaks of 4.1 at 2.2 eV, 6.2 at 4.6 eV and 4.9 at 7.0 eV. It is already over 1 at 0.3 eV, the lowest energy that is looked at, so no onset is given. But it falls under 1 higher up. Counting only energies below 5 eV, it stays there longest from 0.81 eV, and that stretch ends at 1.72 eV.", "At 633 nm, depending on the polarisation, it reflects 19% along a, 22% along b and 21% along c, a contrast of 3 points.", "Between 0.5 and 5 eV, a small sphere of it in water absorbs with its most prominent peak at 0.77 eV, where its cross-section for each volume is 35 μm² per μm³ and ε is −3.4 + 1.6i for the polarisation that absorbs most. The sphere's plasmon needs ε₁ near −3.5 and a small ε₂.", "From 0.80 eV to 0.86 eV the crystal is hyperbolic: ε₁ is negative for one polarisation and positive for another, and in both larger in size than ε₂. The loss matters least at 0.83 eV, where ε is −1.5 + 0.85i along a, 1.7 + 1.0i along b and −1.1 + 0.67i along c. Its lower end is set by the positive ε₁, and just beyond it ε is 1.3 + 1.3i along b. Its upper end is set by the negative ε₁, and just beyond it ε is −0.50 + 0.55i along a.", "The remaining notes are on the crystal's structure and ground state.", "The crystal's structure is within 0.1 Å of space group Cmcm.", "The crystal's relaxation began in space group Cmcm with 12 atoms in the primitive cell, and didn't keep that symmetry.", "The gap depends on the magnetic order: on the k-points of the final runs in r²SCAN+U, an order with opposed spins at +14.9 meV per Mn has a gap of about 0.4 eV, where the given order has none.", "The crystal comes out as a metal with its U, which suits insulators: a U favours moments, and an order of charges or orbitals that would open a gap can be missed."]}, "run_times": {"this_property": ["r²SCAN+U single point with independent-particle optics (12 atoms, 720 k-points, 57 empty bands, spin-polarised): 16 min on 16 vCPUs (AMD EPYC)."]}}